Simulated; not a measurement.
{"formula": "ZrGeAs", "space_group": "P4/nmm", "property": "electric field gradients and quadrupole couplings", "method": {"name": "r²SCAN", "program": "dft", "known_error": "In our tests on 74 crystals, 83 quadrupole couplings of various elements lay typically 10% from the measured ones, and within 25% four times in five, though small ones can be far off."}, "notes": ["The gradients are for atoms at rest. Vzz is the tensor's principal value of largest size. A coupling is the size of eQVzz/h, for the isotope's tabulated quadrupole moment Q (Stone, IAEA, INDC(NDS)-0833, 2021)."], "caution": "Some of these results are doubtful; see the notes after them.", "values": {"sites": {"Zr": {"Vzz_1e21_V_per_m2": 1.9, "asymmetry": 0.0, "isotope": "91Zr", "quadrupole_coupling_size_MHz": 8.08, "highest_NQR_line_MHz": 2.42}, "Ge": {"Vzz_1e21_V_per_m2": -15.2, "asymmetry": 0.0, "isotope": "73Ge", "quadrupole_coupling_size_MHz": 72.1, "highest_NQR_line_MHz": 12.0}, "As": {"Vzz_1e21_V_per_m2": 6.1, "asymmetry": 0.0, "Vzz_axis": "along c (towards a neighbouring Zr)", "isotope": "75As", "quadrupole_coupling_size_MHz": 45.9, "highest_NQR_line_MHz": 22.9}}}, "structure": {"origin_choice": 2, "cell": {"a": 3.687, "c": 8.354}, "sites": [["Zr", "2c", 0.25, 0.25, 0.2704], ["Ge", "2a", 0.75, 0.25, 0], ["As", "2c", 0.25, 0.25, 0.6181]], "relaxed_in": "r²SCAN", "starting_structure": "a calculated one from the Alexandria database"}, "ground_state": {"method": "r²SCAN", "program": "dft", "energy_above_hull_meV_per_atom": 73, "magnetic_order": "none"}, "notes_on_the_results": {"notes": ["By Löwdin's projections, As's p orbital along the axis of Vzz holds 1.18 electrons, and the two across it 1.24 each on average. These counts move charge from anions to cations, so they compare only between sites with like neighbours, and to about 0.03 electron. In our tests an imbalance of under 0.2 electron followed the gradient poorly.", "At Zr and Ge, a coarser mesh of k-points may change the gradient by up to a quarter, or by 0.04 × 10²¹ V/m² where it is small.", "The remaining notes are on the crystal's structure and ground state.", "Learned potentials relaxed some other structures of this formula and put them higher, and DFT didn't calculate them, so one may still be lower."]}, "run_times": {"this_property": ["r²SCAN single point with electric field gradients (6 atoms, 3,388 k-points): 11 s on 16 vCPUs (Intel Xeon).", "r²SCAN single point with electric field gradients (6 atoms, 1,620 k-points): 11 s on 4 vCPUs (AMD EPYC).", "r²SCAN single point (6 atoms, 768 k-points): 9 s on 4 vCPUs (AMD EPYC).", "Together these used 4.3 vCPU-minutes."]}}